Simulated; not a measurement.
{"formula": "C7H10FN3O3S", "space_group": "P-1", "property": "Bader charges", "method": {"name": "r²SCAN+rVV10, with Bader's analysis of the density", "program": "our DFT code", "known_error": "In our tests on over 100 crystals, our DFT code's and VASP's mean charges of an element differed by 0.01 e in the median, and by about 0.3 e at most, in perchlorates, where our DFT code's match a calculation with all the electrons."}, "notes": ["Sites are numbered by element in the order of the structure's list, and are given only where an element's atoms differ by 0.05 e or more.", "A Bader charge is not an oxidation state: in a salt it's usually smaller, and in an alloy it also counts how the atoms share the space.", "Our own script averages the atoms' charges, and gives any maximum of the density on a bond between two like atoms of a non-metal or metalloid to those atoms.", "The remaining notes are on the crystal's structure and ground state.", "In a crystal of molecules, the gap in r²SCAN+rVV10 was typically 35 to 45% narrower than by G₀W₀ in our tests."], "structure": {"cell": {"a": 7.139, "b": 7.233, "c": 10.871, "alpha": 73.73, "beta": 84.01, "gamma": 63.11}, "sites": [["C", "2i", 0.0201, 0.2868, 0.381], ["C", "2i", 0.2237, 0.8423, 0.9356], ["C", "2i", 0.2668, 0.7263, 0.0636], ["C", "2i", 0.3861, 0.3021, 0.9565], ["C", "2i", 0.3788, 0.8852, 0.8637], ["C", "2i", 0.4228, 0.1866, 0.0836], ["C", "2i", 0.463, 0.653, 0.1186], ["H", "2i", 0.0346, 0.0022, 0.3724], ["H", "2i", 0.0522, 0.5564, 0.3706], ["H", "2i", 0.0713, 0.8992, 0.892], ["H", "2i", 0.1466, 0.6922, 0.1206], ["H", "2i", 0.2663, 0.459, 0.621], ["H", "2i", 0.2774, 0.0043, 0.3746], ["H", "2i", 0.2696, 0.703, 0.6102], ["H", "2i", 0.288, 0.3229, 0.3706], ["H", "2i", 0.3012, 0.1527, 0.1387], ["H", "2i", 0.4999, 0.4387, 0.7824], ["O", "2i", 0.1029, 0.137, 0.6786], ["O", "2i", 0.4229, 0.8452, 0.6326], ["O", "2i", 0.4377, 0.156, 0.6676], ["N", "2i", 0.1182, 0.0828, 0.3764], ["N", "2i", 0.1288, 0.3975, 0.3745], ["N", "2i", 0.1875, 0.6213, 0.6051], ["S", "2i", 0.331, 0.0178, 0.6984], ["F", "2i", 0.1949, 0.3739, 0.9036]], "relaxed_in": "r²SCAN+rVV10", "starting_structure": "a measured one from the Crystallography Open Database"}, "values": {"mean_charges_e": {"C": 0.31, "H": 0.34, "O": -1.41, "N": -1.34, "S": 3.39, "F": -0.69}, "charges_of_unlike_sites_e": {"C1": 1.85, "C2": 0.0, "C3": -0.01, "C4": 0.49, "C5": -0.19, "C6": 0.03, "C7": 0.02, "H1": 0.5, "H2": 0.5, "H3": 0.08, "H4": 0.09, "H5": 0.5, "H6": 0.51, "H7": 0.5, "H8": 0.51, "H9": 0.1, "H10": 0.08}, "mean_basin_volumes_Å3": {"C": 9.5, "H": 4.2, "O": 16.7, "N": 16.7, "S": 5.1, "F": 17.0}}, "ground_state": {"method": "r²SCAN+rVV10", "program": "our DFT code", "energy_above_hull_meV_per_atom": 178, "magnetic_order": "none"}, "notes_on_the_results": {"notes": ["The basins leave out 4% of the cell, where the density is under 0.001 electrons per bohr³.", "The remaining notes are on the crystal's structure and ground state.", "Its volume ends 6% smaller than in the measured structure from which it began. The calculation leaves out thermal and zero-point expansion."]}, "run_times": {"this_property": ["Our DFT code, r²SCAN+rVV10 single point with Bader charges (50 atoms, 90 k-points): 33 s on 16 vCPUs (AMD EPYC)."]}}